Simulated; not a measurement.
{"formula": "C10H12AgAsF6N4", "space_group": "C2/c", "property": "band gap", "method": {"name": "HSE06, without phonons or spin–orbit coupling, but for the values that name the coupling", "program": "dft", "known_error": "In our tests on crystals of molecules or rare-gas atoms, HSE06's gap was 2 to 4.6 eV narrower than our G₀W₀'s and 3.8 narrower than one measured band gap, though 0.3 above one edge of absorption."}, "notes": ["HSE06's band edges were sought on its k-mesh, at points where the ground state's bands lie at or near their edges, and where its own levels pointed to a narrower gap. So a place that symmetry doesn't fix is usually taken from those bands, and is only rough.", "Coordinates of k are in the reciprocal axes of the conventional cell."], "values": {"band_gap_eV": 4.01, "gap_type": "indirect", "valence_top_at": "near k = (0.33, 0.07, −0.5)", "conduction_bottom_at": "Γ", "least_direct_gap_eV": 4.06, "least_direct_gap_at": "Γ", "band_gap_with_spin_orbit_eV": 4.01}, "structure": {"cell": {"a": 11.156, "b": 12.292, "c": 10.032, "beta": 103.02}, "sites": [["Ag", "4e", 0, 0.0647, 0.25], ["C", "8f", 0.0964, 0.3714, 0.4491], ["C", "8f", 0.1097, 0.3988, 0.5868], ["C", "8f", 0.1858, 0.1066, 0.5233], ["C", "8f", 0.1983, 0.3689, 0.3934], ["C", "8f", 0.2259, 0.4216, 0.6622], ["As", "4c", 0.25, 0.25, 0], ["N", "8f", 0.0833, 0.1049, 0.5769], ["N", "8f", 0.1729, 0.0815, 0.3902], ["H", "8f", 0.0018, 0.1136, 0.5087], ["H", "8f", 0.0063, 0.3515, 0.3872], ["H", "8f", 0.0314, 0.4018, 0.6336], ["H", "8f", 0.0894, 0.1507, 0.6619], ["H", "8f", 0.1921, 0.3467, 0.2876], ["H", "8f", 0.2415, 0.4423, 0.7695], ["F", "8f", 0.1456, 0.2014, 0.8554], ["F", "8f", 0.1471, 0.2143, 0.1005], ["F", "8f", 0.1832, 0.3773, 0.9737]], "relaxed_in": "r²SCAN+rVV10", "starting_structure": "a measured one from the Crystallography Open Database"}, "ground_state": {"method": "r²SCAN+rVV10", "program": "dft", "energy_above_hull_meV_per_atom": 196, "band_gap_eV": 3.09, "magnetic_order": "none"}, "notes_on_the_results": {"notes": ["Spin–orbit coupling doesn't change the gap in r²SCAN on this structure, and so is taken not to change HSE06's.", "The remaining notes are on the crystal's structure and ground state.", "Its volume ends 8% smaller than in the measured structure from which it began. The calculation leaves out thermal and zero-point expansion."]}, "run_times": {"this_property": ["HSE06 single point with band energies (68 atoms, 8 k-points, bands at 4 k-points): 48 s on 16 vCPUs (Intel Xeon).", "r²SCAN single point, 2 runs (68 atoms): 12 s (18 k-points) and 22 s (63 k-points) on 16 vCPUs (Intel Xeon).", "r²SCAN single point with band energies, 2 runs (68 atoms, 18 k-points): 9 s (bands at 15 k-points) and 14 s (bands at 60 k-points) on 16 vCPUs (AMD EPYC).", "r²SCAN+SOC single point with band energies (68 atoms, 18 k-points, with a search for the band edges over many further k-points): 48 s on 16 vCPUs (Intel Xeon).", "Together these used 41 vCPU-minutes.", "Of these, the runs added for a study of the band edges with spin–orbit coupling (methods run: r²SCAN, r²SCAN+SOC) used 28 vCPU-minutes.", "A calculation may also rest on runs that weren't added for it."]}}